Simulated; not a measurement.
{"formula": "Ag4CuSe4", "space_group": "P1", "property": "electric field gradients and quadrupole couplings", "method": {"name": "r²SCAN+rVV10", "program": "dft", "known_error": "In our tests on 74 crystals, 83 quadrupole couplings of various elements lay typically 10% from the measured ones, and within 25% four times in five, though small ones can be far off."}, "notes": ["The gradients are for atoms at rest. Vzz is the tensor's principal value of largest size. A coupling is the size of eQVzz/h, for the isotope's tabulated quadrupole moment Q (Stone, IAEA, INDC(NDS)-0833, 2021). A site's number counts its element's sites in the structure's order."], "caution": "Some of these results are doubtful; see the notes after them.", "structure": {"cell": {"a": 4.575, "b": 6.673, "c": 6.968, "alpha": 85.18, "beta": 71.81, "gamma": 77.82}, "sites": [["Ag", "1a", 0, 0, 0], ["Ag", "1a", 0.2225, 0.5452, 0.7129], ["Ag", "1a", 0.4455, 0.8379, 0.4281], ["Ag", "1a", 0.8308, 0.3837, 0.3759], ["Cu", "1a", 0.5085, 0.5002, 1.0021], ["Se", "1a", 0.1044, 0.7091, 0.2512], ["Se", "1a", 0.5285, 0.8074, 0.7846], ["Se", "1a", 0.4948, 0.2101, 0.2335], ["Se", "1a", 0.8854, 0.284, 0.7482]], "relaxed_in": "r²SCAN+rVV10", "starting_structure": "a calculated one from the Alexandria database"}, "values": {"sites": {"Ag1": {"Vzz_1e21_V_per_m2": 6.97, "asymmetry": 0.44}, "Ag2": {"Vzz_1e21_V_per_m2": -14.0, "asymmetry": 0.2}, "Ag3": {"Vzz_1e21_V_per_m2": -7.63, "asymmetry": 0.68}, "Ag4": {"Vzz_1e21_V_per_m2": -9.07, "asymmetry": 0.88}, "Cu": {"Vzz_1e21_V_per_m2": -1.47, "asymmetry": 0.85, "Vzz_axis": "at 83° to its shortest bond (to Se)", "isotope": "63Cu", "quadrupole_coupling_size_MHz": 7.8, "highest_NQR_line_MHz": 4.34}, "Se1": {"Vzz_1e21_V_per_m2": -9.36, "asymmetry": 0.37}, "Se2": {"Vzz_1e21_V_per_m2": -6.1, "asymmetry": 0.81}, "Se3": {"Vzz_1e21_V_per_m2": -16.1, "asymmetry": 0.1}, "Se4": {"Vzz_1e21_V_per_m2": -14.3, "asymmetry": 0.5}}}, "ground_state": {"method": "r²SCAN+rVV10", "program": "dft", "energy_above_hull_meV_per_atom": 83, "magnetic_order": "none"}, "notes_on_the_results": {"notes": ["By Löwdin's projections, Cu's d orbitals hold 9.63 electrons, and dxy + dx²−y² − (dxz + dyz)/2 − dz² is −0.26, with z along the axis of Vzz. These counts move charge from anions to cations, so they compare only between sites with like neighbours, and to about 0.03 electron. A positive imbalance makes Vzz more positive, but uneven p orbitals, which aren't counted, often outweigh it.", "At Ag1, Ag2, Ag3, Ag4, Se1, Se2, Se3 and Se4, a coarser mesh of k-points may change the gradient by up to a quarter, or by 0.04 × 10²¹ V/m² where it is small.", "Where the asymmetry is near 1, Vzz's sign and axis say little.", "The remaining notes are on the crystal's structure and ground state.", "The crystal's relaxation moved far from the starting structure.", "Started from a learned potential's guess instead, DFT relaxes the crystal into another form, with space group P1 and 21.81 Å³ per atom, which is 14 meV per atom lower, and which the energy above the hull doesn't count."]}, "run_times": {"this_property": ["r²SCAN+rVV10 single point with electric field gradients, 2 runs (9 atoms): 1.7 min (1,120 k-points) and 2.4 min (2,376 k-points) on 16 vCPUs (AMD EPYC).", "r²SCAN+rVV10 single point (9 atoms, 539 k-points): 64 s on 16 vCPUs (AMD EPYC).", "Together these used 82 vCPU-minutes."]}}